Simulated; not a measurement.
{"formula": "Ni2Pt5Ge", "space_group": "Pbam", "property": "altermagnetism and spin splitting", "method": {"name": "r²SCAN", "program": "dft", "known_error": "Its classing of a given order agreed with a second analysis for all 137 antiferromagnets in our tests, so it is as sure as the calculated order and structure."}, "notes": ["The values leave out spin–orbit coupling.", "The remaining notes are on the crystal's structure and ground state.", "r²SCAN can give a metal moments that are too large, or that the real one lacks, and can choose the wrong order."], "values": {"is_altermagnet": false, "largest_spin_moment_within_a_sphere_μB": 1.07, "best_other_order_less_best_altermagnet_meV_per_magnetic_atom": -45}, "structure": {"cell": {"a": 5.45, "b": 10.542, "c": 3.955}, "sites": [["Ni", "4g", 0.1949, 0.1372, 0], ["Pt", "2b", 0, 0, 0.5], ["Pt", "4g", 0.2066, 0.3909, 0], ["Pt", "4h", 0.0604, 0.738, 0.5], ["Ge", "2d", 0, 0.5, 0.5]], "relaxed_in": "r²SCAN", "starting_structure": "a calculated one from the Alexandria database"}, "ground_state": {"method": "r²SCAN", "program": "dft", "energy_above_hull_meV_per_atom": 34, "magnetic_order": "antiferromagnetic"}, "notes_on_the_results": {"notes": ["In the calculated order, spins are opposed in all of the Ni–Ni pairs at 3.59 Å and in half at 3.62 Å. The real crystal's pattern can be another.", "It isn't an altermagnet, since a translation takes one spin's atoms to the other's, which makes the two spins' bands the same at every k-point. Of the orders that were searched, the best altermagnet lies 45 meV per Ni higher. That compares the best order of each sort on the structure and k-points of the search's rougher runs, and so leaves out what each gains by relaxing."]}}